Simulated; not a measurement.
{"formula": "UGeTe", "space_group": "I4/mmm", "property": "electric field gradients and quadrupole couplings", "method": {"name": "r²SCAN", "program": "dft", "known_error": "In our tests on 74 crystals, none a known magnet or with a U, 83 quadrupole couplings lay typically 10% from the measured ones, but small ones can be far off, and in four salts with nearly degenerate d orbitals Fe's Mössbauer splittings were mostly 1.6 to 3 times too large."}, "notes": ["The gradients are for atoms at rest. Vzz is the tensor's principal value of largest size. A coupling is the size of eQVzz/h, for the isotope's tabulated quadrupole moment Q (Stone, IAEA, INDC(NDS)-0833, 2021).", "Spin–orbit coupling is left out, which can move the gradients at and beside U and Te. In our tests it moved some heavy elements' by next to nothing, and Bi's in Bi₂Se₃ by over half.", "The gradients are those of the magnetic state, whose order, uneven filling of the orbitals or slight distortion can give a site a gradient or an asymmetry that the structure's symmetry forbids. Where it makes a site's atoms differ, the largest is given. An NQR line leaves out the hyperfine field of that order, which would split it.", "The remaining notes are on the crystal's structure and ground state.", "A partly filled 5f shell has several states in r²SCAN, and a calculation can end in one that is up to 0.1 eV per atom above the lowest, with another gap and another ranking of the magnetic orders. In our tests, r²SCAN's volumes for metals with moments on uranium ran from 4% too small to 7% too large.", "DFT can miss strong correlation in the 5f bands of uranium, so the real states at the Fermi level may be quite different.", "r²SCAN can give a metal moments that are too large, or that the real one lacks, and can choose the wrong order."], "caution": "Some of these results are doubtful; see the notes after them.", "structure": {"cell": {"a": 4.114, "c": 18.142}, "sites": [["U", "4e", 0, 0, 0.1222], ["Ge", "4c", 0, 0.5, 0], ["Te", "4e", 0, 0, 0.3126]], "relaxed_in": "r²SCAN", "starting_structure": "a measured one from the Crystallography Open Database"}, "values": {"sites": {"U": {"Vzz_1e21_V_per_m2": null}, "Ge": {"Vzz_1e21_V_per_m2": -23.9, "asymmetry": 0.69, "Vzz_axis": "along c", "isotope": "73Ge", "quadrupole_coupling_size_MHz": 113, "highest_NQR_line_MHz": 18.2}, "Te": {"Vzz_1e21_V_per_m2": 0.77, "asymmetry": 0.0}}}, "ground_state": {"method": "r²SCAN", "program": "dft", "energy_above_hull_meV_per_atom": 40, "magnetic_order": "antiferromagnetic"}, "notes_on_the_results": {"notes": ["In 10²¹ V/m², Vzz comes out as +11.2 (asymmetry 0.00) at U. That isn't given as a value, since the f shell may be partly filled, and this calculation can't be relied on for which of its orbitals are filled.", "By Löwdin's projections, Ge's p orbital along the axis of Vzz holds 1.13 electrons, and the two across it 0.74 each on average. These counts move charge from anions to cations, so they compare only between sites with like neighbours, and to about 0.03 electron. In our tests such counts followed large changes of a gradient, but not always those of about 10%.", "At Te, a coarser mesh of k-points may change the gradient by up to a quarter, or by 0.04 × 10²¹ V/m² where it is small.", "The remaining notes are on the crystal's structure and ground state.", "An estimate puts this formula's other structure higher. It rests on a stored DFT result in the DFT code's r²SCAN.", "The ground state's moments on uranium are the spins alone, without the orbital moments that spin–orbit coupling brings. The real moments on uranium, and their order, may be quite different, and in many such metals they vanish."]}, "run_times": {"this_property": ["r²SCAN single point with electric field gradients, 2 runs (12 atoms, spin-polarised): 61 s (288 k-points) and 96 s (676 k-points) on 16 vCPUs (AMD EPYC).", "r²SCAN single point (12 atoms, 288 k-points, spin-polarised): 76 s on 16 vCPUs (AMD EPYC).", "Together these used 62 vCPU-minutes."]}}